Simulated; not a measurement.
{"formula": "AgFe2GaTe4", "space_group": "I-42m", "property": "altermagnetism and spin splitting", "method": {"name": "r²SCAN+rVV10", "program": "dft", "known_error": "Its classing of a given order agreed with a second analysis for all 137 antiferromagnets in our tests, and r²SCAN overstated the largest splitting by 40% in the one metal that we set against photoemission (Yang et al., arXiv:2405.12575)."}, "notes": ["A mean splitting is over a k-mesh with points where symmetry allows no splitting, which in our tests made it typically 5% too low, and can hide most of a small one.", "The search can miss an order that alternates from cell to cell, which would be no altermagnet. In our tests on 166 altermagnets that such a search had put below all other sorts of order, a missed one cut that lead by over 25% in a quarter of them, and lay below the altermagnet in two.", "The remaining notes are on the crystal's structure and ground state.", "r²SCAN's large moments can open a gap in a chalcogenide or pnictide of Fe, Co or Ni that is really a metal, as FeSe is, though a real gap may also be over twice as wide.", "r²SCAN+rVV10 can choose the wrong magnetic order, or give one to a crystal that really has none."], "structure": {"cell": {"a": 6.135, "c": 12.218}, "sites": [["Ag", "2a", 0, 0, 0], ["Fe", "4d", 0, 0.5, 0.25], ["Ga", "2b", 0, 0, 0.5], ["Te", "8i", 0.2411, 0.2411, 0.3698]], "relaxed_in": "r²SCAN+rVV10", "starting_structure": "a calculated one from the Materials Project"}, "values": {"is_altermagnet": true, "largest_spin_moment_within_a_sphere_μB": 3.26, "wave_type": "g", "mean_splitting_in_the_top_1_eV_of_filled_states_eV": 0.02, "mean_splitting_in_the_bottom_1_eV_of_empty_states_eV": 0.025, "largest_splitting_in_those_filled_states_eV": 0.132, "is_clearly_below_other_sorts_of_order": true, "best_other_order_less_best_altermagnet_meV_per_magnetic_atom": 8.6}, "ground_state": {"method": "r²SCAN+rVV10", "program": "dft", "energy_above_hull_meV_per_atom": 83, "magnetic_order": "antiferromagnetic"}, "notes_on_the_results": {"notes": ["In the calculated order, spins are opposed in all of the Fe–Fe pairs at 4.34 Å and in all at 6.11 Å. The real crystal's pattern can be another.", "It is an altermagnet, of g-wave type. No translation or inversion takes one spin's atoms to the other's, but a twofold rotation does. So the two spins' bands are split, with a sign that changes across four surfaces through Γ. Of the orders that were searched, the best that isn't an altermagnet lies 12 meV per Fe higher. That compares the best order of each sort on the structure and k-points of the search's rougher runs, and so leaves out what each gains by relaxing. Some planes of its magnetic atoms lie 6.1 Å apart, and with the spins reversed in every other period across those it would be no altermagnet. With no atom moved, that order lies 8.6 meV per Fe higher. The energy that is given for the best other order counts that one too.", "The splittings leave out spin–orbit coupling, and are between each band and the same band of the other spin at its k-point. The largest splitting found in the top 1 eV of the filled states is 0.13 eV, between −1.07 and −0.94 eV from the valence top, at a point near k = (0.42, 0.25, 0). Bands are paired in order of energy, which understates a splitting where they cross. Here k is in the reciprocal axes of the conventional cell."]}, "run_times": {"this_property": ["r²SCAN+rVV10 single point, 2 runs (spin-polarised): 21 s (16 atoms, 48 k-points) and 44 s (32 atoms, 24 k-points) on 16 vCPUs (AMD EPYC)."]}}